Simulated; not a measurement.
{"formula": "Ti2V2Mo5", "space_group": "P1", "property": "magnetic ground state among collinear orders", "method": {"name": "r²SCAN", "program": "dft", "known_error": "On metals of V to Ni other than oxides and halides in our tests, it told rightly whether a magnet has a net moment or is an antiferromagnet in 82 of 96, made strong magnets' net moments 14% too large on average, and gave moments to 13 of 22 that have no magnetic order. Its competing phases and elements may have used any of our builds. Put on one zero, their energies agreed within 0.13 meV per atom in nine of ten, but about one magnetic run in fifty ended in another state."}, "notes": ["The moments are spins alone, and a site's is that within a sphere whose radius is about 0.4 of its atom's shortest bond.", "A label such as Ti1 counts that element's sites, in the structure's order.", "Plain r²SCAN's moments in the antiferromagnetic metals that we tested were about right where the measured ones are large, but 1 to 2 μB too high where those are about 2 μB or less. Plain r²SCAN also gives moments, small or large, to many metals that have no magnetic order."], "caution": "Some of these results are doubtful; see the notes after them.", "structure": {"cell": {"a": 5.167, "b": 6.822, "c": 8.709, "alpha": 107.88, "beta": 90.82, "gamma": 109.57}, "sites": [["Ti", "1a", 0, 0, 0], ["Ti", "1a", 0.114, 0.4547, 0.117], ["Ti", "1a", 0.5565, 0.2273, 0.5607], ["Ti", "1a", 0.6814, 0.681, 0.6749], ["V", "1a", 0.1191, 0.4529, 0.6107], ["V", "1a", 0.2498, 0.8993, 0.7192], ["V", "1a", 0.6896, 0.6795, 0.1691], ["V", "1a", 0.7918, 0.1239, 0.2825], ["Mo", "1a", 0.2359, 0.9011, 0.2314], ["Mo", "1a", 0.3409, 0.3422, 0.8378], ["Mo", "1a", 0.3437, 0.3418, 0.3364], ["Mo", "1a", 0.4429, 0.7845, 0.9508], ["Mo", "1a", 0.4497, 0.7831, 0.4427], ["Mo", "1a", 0.5595, 0.2286, 0.0575], ["Mo", "1a", 0.7921, 0.1241, 0.7819], ["Mo", "1a", 0.8951, 0.5605, 0.395], ["Mo", "1a", 0.8972, 0.5617, 0.8891], ["Mo", "1a", 0.9975, 0.006, 0.5033]], "relaxed_in": "r²SCAN", "starting_structure": "a calculated one from the Alexandria database"}, "values": {"magnetic_order": "antiferromagnetic", "kind_of_order_is_decided_in_this_method": false, "net_moment_μB_per_formula_unit": 0.0, "site_moments_μB": {"Ti1": [0.1, -0.1], "Ti3": [0.07, -0.07], "V1": [0.31, -0.31], "V2": [0.35, -0.35], "V3": [0.13, -0.13], "V4": [0.57, -0.57], "Mo3": [0.05, -0.05], "Mo8": [0.08, -0.08], "Mo10": [0.07, -0.07]}, "list_of_orders": [{"order": "the ground state's order (spins opposed in all of the V1–V2 pairs at 2.73 Å, none at 4.42 Å, none of the V2–V4 pairs at 5.14 Å, none of the V1–V1 pairs at 5.17 Å and none of the V4–V4 pairs at 5.17 Å)", "energy_meV_per_magnetic_atom": -2.8}, {"order": "spins opposed in all of the V1–V2 pairs at 2.73 Å, all at 4.42 Å, all of the V2–V4 pairs at 5.14 Å, all of the V1–V1 pairs at 5.17 Å and all of the V4–V4 pairs at 5.17 Å", "energy_meV_per_magnetic_atom": -1.4}, {"order": "spins opposed in all of the V2–V4 pairs at 5.14 Å and none of the V4–V4 pairs at 5.17 Å (0.2 to 0.6 μB on only 2/3 of the V)", "energy_meV_per_magnetic_atom": -1.1}, {"order": "parallel spins (0.2 to 0.5 μB on only 2/3 of the V)", "energy_meV_per_magnetic_atom": 0}]}, "ground_state": {"method": "r²SCAN", "program": "dft", "energy_above_hull_meV_per_atom": 35}, "notes_on_the_results": {"notes": ["By their coarse meshes of k-points, the list's energies can be several meV off.", "The magnetic order is undecided, since the lowest states are too close to rank with confidence. One of them has a net moment of 0.4 μB per formula unit, and the values are for another. Spins are opposed in all of the V1–V2 pairs at 2.73 Å and in none of the V1–V4 pairs at 3.07 Å. The spins form (010) layers 1.4 to 2.7 Å apart, three up and three down. DFT often gives a metal weak moments that the real one lacks, so this one's may not be real.", "This is the lowest state found from 17 collinear starts. The list's distances and energies, per magnetic atom, are from rougher runs with fewer k-points, on the structure relaxed from parallel spins. With the two compared states relaxed and with the full k-points, this state lies 3.0 meV per magnetic atom below parallel spins. The list leaves out further states, from −0.5 up. The atoms that count as magnetic here are 3/4 of the V."]}}